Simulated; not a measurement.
{"formula": "Rb2USe2S2", "space_group": "Immm", "property": "refractive index and optical absorption", "method": {"name": "r²SCAN+rVV10 by independent particles, moved to HSE06's gap, without excitons, local fields, phonons or spin–orbit coupling", "program": "dft", "known_error": "In our tests on 54 crystals with direct gaps over 1.2 eV, it missed the refractive index measured below the gap by 3% on average, while Abbe numbers were about a quarter too high, and absorption near the edge was often only half the measured."}, "notes": ["The onsets share the error of HSE06's gap. In our three tests on gaps that end in an empty f level, HSE06 without spin–orbit coupling lay 0 to 1.1 eV above the measured optical gap.", "Coordinates of k are in the reciprocal axes of the conventional cell.", "The remaining notes are on the crystal's structure and ground state.", "The ground state's two gaps alone don't show whether spin–orbit coupling has inverted the bands.", "With spin–orbit coupling a gap in r²SCAN+rVV10 is usually too narrow, unless the bands are inverted, so it needn't be nearer the real one than the gap without."], "caution": "Some of these results are doubtful; see the notes after them.", "values": {"refractive_index_at_long_wavelengths": 2.51, "electronic_permittivity": 6.32, "refractive_index_at_589_nm": 2.8, "refractive_index_at_589_nm_by_polarisation": {"along a": 2.76, "along b": 3.29, "along c": 2.76}, "birefringence_at_long_wavelengths": 0.402, "birefringence_at_589_nm": 0.539, "abbe_number": null, "onset_of_direct_absorption_at_1_per_μm_eV": 1.43, "onset_above_band_gap_eV": 0.26, "onset_of_direct_absorption_at_10_per_μm_eV": 1.71, "direct_absorption_at_589_nm_per_μm": 38, "efficiency_of_an_ideal_solar_cell_0.5_μm_thick_by_direct_absorption_percent": 26.1}, "structure": {"cell": {"a": 4.213, "b": 7.128, "c": 14.601}, "sites": [["Rb", "4i", 0, 0, 0.3385], ["U", "2b", 0, 0.5, 0.5], ["Se", "4g", 0, 0.2515, 0], ["S", "4j", 0.5, 0, 0.1658]], "relaxed_in": "r²SCAN+rVV10", "starting_structure": "a calculated one from the Alexandria database"}, "ground_state": {"method": "r²SCAN+rVV10", "program": "dft", "energy_above_hull_meV_per_atom": 99, "magnetic_order": "none"}, "notes_on_the_results": {"notes": ["Every transition is moved up by 0.67 eV, which makes the least direct gap 1.29 eV, as in HSE06. The band gap in HSE06 is 1.17 eV, and without phonons nothing is absorbed between the two.", "The transition across r²SCAN+rVV10's least direct gap, at the zone-boundary point k = (0.5, 0.5, 0), is forbidden or nearly so: its Kane energy 2|p|²/m is under 0.01 eV. No transition at that point up to 3.0 eV higher has a mean Kane energy of 1 eV.", "Some polarisation reaches 1 per μm at 1.42 eV, and at 1.97 eV all of them do, a spread of 0.55 eV. By axis, it is first reached at 1.42 eV along a, 1.97 eV along b and 1.89 eV along c.", "Up to 8 eV, the mean ε₂, smoothed by 0.1 eV, has peaks of 6.5 at 2.1 eV, 7.6 at 5.4 eV and 4.6 at 7.3 eV.", "Light of 589 nm lies above the direct gap, so the index there is the real part of a complex one, which we haven't tested and which can change fast with the wavelength. The mean index doesn't rise from 656 nm to 486, where it is 2.80 and 2.22, so it has no Abbe number.", "Sunlight (AM1.5G) offers 41.4 mA/cm² above the band gap of 1.17 eV, of which a film 500 nm thick on a mirror, with no reflection at its front, absorbs 32.6 by direct transitions. With only the radiative loss of a perfect absorber with that gap, a film's efficiency would be 26.1%. That is as uncertain as the absorption near the edge.", "The shift exceeds the gap that it corrects, so the strength of the absorption near the edge is uncertain. With an empty 5f shell, the real absorption can begin far under HSE06's gap. UO₃'s begins about 1 eV under it (Wei et al., Chem. Sci. 16, 6744, 2025), and uranyl salts absorb from 2.5 eV (Skrodzki et al., Sci. Rep. 8, 11629, 2018), though our HSE06 gives UO₂F₂ a gap of 5.0 eV. If p, d or f levels of uranium form a band edge, spin–orbit coupling mixes them, which can brighten a weak or forbidden transition, though not one that parity forbids, and can shrink the spread between polarisations. r²SCAN+rVV10 misplaces the f levels of uranium, so the transitions from or to them are unreliable.", "Spin–orbit coupling, which is left out, narrows the least direct gap by 0.24 eV, and may move the onsets by as much.", "The remaining notes are on the crystal's structure and ground state.", "At its size, the gap in r²SCAN+rVV10 is typically 20 to 40% too narrow, by our tests, and can be under half the real one."]}, "run_times": {"this_property": ["HSE06 single point with band energies (7 atoms, 80 k-points, bands at 2 k-points): 1.7 min on 16 vCPUs (Intel Xeon).", "r²SCAN+rVV10 single point with independent-particle optics (7 atoms, 135 k-points, 89 bands, k·p interpolation between the k-points): 1.9 min on 4 vCPUs (Intel Xeon).", "r²SCAN+rVV10 single point with independent-particle optics (7 atoms, 135 k-points, 1 k-point for the optics, 24 empty bands): 60 s on 4 vCPUs (Intel Xeon).", "Together these used 39 vCPU-minutes."]}}